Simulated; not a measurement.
{"formula": "Mn4Ni5Zn", "space_group": "P4/mmm", "property": "magnetic ground state among collinear orders", "method": {"name": "r²SCAN", "program": "dft", "known_error": "On metals of V to Ni other than oxides and halides in our tests, it told rightly whether a magnet has a net moment or is an antiferromagnet in 82 of 96, made strong magnets' net moments 14% too large on average, and gave moments to 13 of 22 that have no magnetic order. Its competing phases and elements may have used any of our builds. Put on one zero, their energies agreed within 0.13 meV per atom in nine of ten, but about one magnetic run in fifty ended in another state."}, "notes": ["The moments are spins alone, and a site's is that within a sphere whose radius is about 0.4 of its atom's shortest bond.", "A label such as Mn1 counts that element's sites, in the structure's order.", "Moments that are too large can reverse the polarisation's sign, as they do in iron.", "In our tests r²SCAN made most magnetic metals' net moments too large, a few by over half. A weak moment can be several times too large, and even a large one may not be real.", "r²SCAN's large moments on Mn made several metals' volumes over 5% too large in our tests."], "caution": "Some of these results are doubtful; see the notes after them.", "values": {"magnetic_order": "ferromagnetic", "kind_of_order_is_decided_in_this_method": false, "net_moment_μB_per_formula_unit": 19.49, "magnetisation_T": 1.85, "site_moments_μB": {"Mn1": 3.77, "Mn2": 3.73, "Ni1": 1.02, "Ni2": 1.02, "Ni3": 0.73}, "spin_polarisation_at_fermi_level_percent": -23, "list_of_orders": [{"order": "parallel spins", "energy_meV_per_magnetic_atom": 0}, {"order": "spins opposed in none of the Mn1–Mn2 pairs at 2.92 Å, none of the Mn1–Mn1 pairs at 2.92 Å, none of the Mn2–Mn2 pairs at 2.92 Å and all at 5.62 Å", "energy_meV_per_magnetic_atom": 4.5}, {"order": "spins opposed in none of the Mn1–Mn2 pairs at 2.92 Å, 1/5 of the Mn1–Mn1 pairs at 2.92 Å, none of the Mn2–Mn2 pairs at 2.92 Å and none at 5.62 Å", "energy_meV_per_magnetic_atom": 35}, {"order": "spins opposed in all of the Mn1–Mn2 pairs at 2.92 Å, none of the Mn1–Mn1 pairs at 2.92 Å, none of the Mn2–Mn2 pairs at 2.92 Å and none at 5.62 Å", "energy_meV_per_magnetic_atom": 73}]}, "structure": {"cell": {"a": 2.918, "c": 14.402}, "sites": [["Mn", "2g", 0, 0, 0.1014], ["Mn", "2g", 0, 0, 0.3043], ["Ni", "1c", 0.5, 0.5, 0], ["Ni", "2h", 0.5, 0.5, 0.2027], ["Ni", "2h", 0.5, 0.5, 0.4028], ["Zn", "1b", 0, 0, 0.5]], "relaxed_in": "r²SCAN", "starting_structure": "a calculated one from the Alexandria database"}, "ground_state": {"method": "r²SCAN", "program": "dft", "energy_above_hull_meV_per_atom": 6}, "notes_on_the_results": {"notes": ["By their coarse meshes of k-points, the list's energies can be several meV off.", "The polarisation is averaged over about 0.1 eV, and is negative since it favours the minority spin.", "The magnetic order is undecided, since the lowest states are too close to rank with confidence. One of them has opposed spins and no net moment, and the values are for another.", "This is the lowest state found from 26 collinear starts. The list's distances and energies, per Mn or Ni atom, are from rougher runs with fewer k-points, on the structure relaxed from parallel spins. With the two compared states relaxed and with the full k-points, the best other state lies 2.4 meV per Mn or Ni atom higher. The list leaves out further states, from +44 up."]}}